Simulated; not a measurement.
{"formula": "AuO", "space_group": "C2/c", "property": "dielectric response", "method": {"name": "r²SCAN perturbation theory, at 0 K", "program": "dft", "known_error": "In our tests against measurements, in r²SCAN, electronic permittivities were typically 5% off (81 crystals)."}, "notes": ["HSE06, or a U, can also open a gap in a crystal that is really a metal, and an insulator's response then doesn't apply to it.", "The remaining notes are on the crystal's structure and ground state.", "The ground state's two gaps alone don't show whether spin–orbit coupling has inverted the bands."], "caution": "The crystal's structure or ground state is in some doubt; see the notes after the results.", "structure": {"cell": {"a": 13.022, "b": 3.833, "c": 5.607, "beta": 113.69}, "sites": [["Au", "4a", 0, 0, 0], ["Au", "4c", 0.25, 0.25, 0], ["O", "8f", 0.1661, 0.0949, 0.627]], "relaxed_in": "r²SCAN", "starting_structure": "a calculated one from the Open Quantum Materials Database"}, "values": {"static_permittivity": null, "electronic_permittivity": null, "ionic_permittivity": null, "refractive_index": null, "principal_refractive_indices": null, "birefringence": null, "reflectance_below_the_gap": null, "electronic_polarisability_Å3_per_formula_unit": null, "static_permittivity_tensor": null, "electronic_permittivity_tensor": null, "born_charges_e": null, "infrared_active_frequencies_cm-1": null, "permittivity_that_each_adds": null, "other_optical_frequencies_cm-1": null, "highest_polar_longitudinal_frequency_cm-1": null}, "ground_state": {"method": "r²SCAN", "program": "dft", "energy_above_hull_meV_per_atom": 4, "magnetic_order": "none"}, "notes_on_the_results": {"notes": ["No permittivity is given. In r²SCAN the crystal has no gap, so it screens a steady field completely.", "The crystal has no gap in r²SCAN, and a separate run found one of 0.11 eV in HSE06. Band gap in HSE06, with spin–orbit coupling: 0.09 eV, against 0.11 eV without it. With it the least direct gap is 0.54 eV.", "The remaining notes are on the crystal's structure and ground state.", "The ground state's bands, in r²SCAN, touch or overlap only slightly, and that functional can close a real gap."]}}